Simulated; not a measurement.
{"formula": "CuRhSe2", "space_group": "R-3m", "property": "refractive index and optical absorption", "method": {"name": "r²SCAN by independent particles, moved to HSE06's gap, without excitons, local fields, phonons or spin–orbit coupling", "program": "dft", "known_error": "In our tests on 54 crystals with direct gaps over 1.2 eV, it missed the refractive index measured below the gap by 3% on average, while Abbe numbers were about a quarter too high, and absorption near the edge was often only half the measured."}, "notes": ["The onsets share the error of HSE06's gap. In our tests on 13 compounds of Ru, Rh or Os without moments, to which it gave under 2.3 eV, HSE06's gap was always wider than the measured one, by 0.35 eV on average.", "Coordinates of k are in the reciprocal axes of the conventional cell.", "The remaining notes are on the crystal's structure and ground state.", "r²SCAN puts Cu's and Ag's filled d levels too high, so such a compound's gap is typically 0.6 to 1.1 eV too narrow, and can close."], "caution": "Some of these results are doubtful; see the notes after them.", "values": {"refractive_index_at_long_wavelengths": 3.37, "electronic_permittivity": 11.3, "refractive_index_at_589_nm": 4.43, "refractive_index_at_589_nm_by_polarisation": {"across c": 4.4, "along c": 4.5}, "birefringence_at_long_wavelengths": 0.056, "birefringence_at_589_nm": 0.092, "abbe_number": null, "onset_of_direct_absorption_at_1_per_μm_eV": 1.86, "onset_above_band_gap_eV": 0.9, "onset_of_direct_absorption_at_10_per_μm_eV": 1.97, "direct_absorption_at_589_nm_per_μm": 17, "efficiency_of_an_ideal_solar_cell_0.5_μm_thick_by_direct_absorption_percent": 10.6}, "structure": {"cell": {"a": 3.723, "c": 21.084}, "sites": [["Cu", "3a", 0, 0, 0], ["Rh", "3b", 0, 0, 0.5], ["Se", "6c", 0, 0, 0.107]], "relaxed_in": "r²SCAN", "starting_structure": "a calculated one from the Alexandria database"}, "ground_state": {"method": "r²SCAN", "program": "dft", "energy_above_hull_meV_per_atom": 119, "magnetic_order": "none"}, "notes_on_the_results": {"notes": ["Every transition is moved up by 0.82 eV, which makes the least direct gap 1.86 eV, as in HSE06. The band gap in HSE06 is 0.96 eV, and without phonons nothing is absorbed between the two.", "The transition across r²SCAN's least direct gap, at a point near k = (0.02, 0.26, 0.9), is allowed: its Kane energy 2|p|²/m is 1.02 eV, as a mean over polarisations (0.39 across c and 2.3 along c).", "Up to 9 eV, the mean ε₂, smoothed by 0.1 eV, has peaks of 17 at 3.2 eV and 4.7 at 7.8 eV.", "Light of 589 nm lies above the direct gap, so the index there is the real part of a complex one, which we haven't tested and which can change fast with the wavelength. The mean index doesn't rise from 656 nm to 486, where it is 4.49 and 4.17, so it has no Abbe number.", "Sunlight (AM1.5G) offers 50.5 mA/cm² above the band gap of 0.96 eV, of which a film 500 nm thick on a mirror, with no reflection at its front, absorbs 18.0 by direct transitions. With only the radiative loss of a perfect absorber with that gap, a film's efficiency would be 10.6%. With so indirect a gap a real film also absorbs with a phonon's help, as silicon does, and could be far more efficient.", "Spin–orbit coupling, which is left out, narrows the least direct gap by 0.06 eV, and may move the onsets by as much."]}, "run_times": {"this_property": ["HSE06 single point with band energies (4 atoms, 196 k-points, bands at 4 k-points): 22 s on 16 vCPUs (Intel Xeon).", "HSE06 single point (4 atoms, 196 k-points): 10 s on 16 vCPUs (AMD EPYC).", "r²SCAN single point with independent-particle optics (4 atoms, 400 k-points, 56 bands, k·p interpolation between the k-points): 24 s on 4 vCPUs (AMD EPYC).", "r²SCAN single point with independent-particle optics (4 atoms, 400 k-points, 1 k-point for the optics, 12 empty bands): 9 s on 4 vCPUs (AMD EPYC).", "Together these used 11 vCPU-minutes."]}}